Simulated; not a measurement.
{"formula": "ZrTi2Pt4Sb4", "space_group": "I-42m", "property": "refractive index and optical absorption", "method": {"name": "r²SCAN by independent particles, moved to HSE06's gap, without excitons, local fields, phonons or spin–orbit coupling", "program": "dft", "known_error": "In our tests on 54 crystals with direct gaps over 1.2 eV, it missed the refractive index measured below the gap by 3% on average, while Abbe numbers were about a quarter too high, and absorption near the edge was often only half the measured."}, "notes": ["If p, d or f levels of Pt and Sb form a band edge, spin–orbit coupling mixes them, which can brighten a weak or forbidden transition, though not one that parity forbids.", "The onsets share the error of HSE06's gap. In our tests on nine compounds of Pd, Pt or Ir without moments, none an oxide, fluoride or chloride, HSE06 missed the measured gap by 0.3 eV on average, either way.", "The remaining notes are on the crystal's structure and ground state.", "With spin–orbit coupling a gap in r²SCAN is usually too narrow, so it needn't be nearer the real one than the gap without."], "caution": "Some of these results are doubtful; see the notes after them.", "structure": {"cell": {"a": 6.278, "c": 12.281}, "sites": [["Zr", "2a", 0, 0, 0], ["Ti", "4d", 0, 0.5, 0.25], ["Pt", "8i", 0.2372, 0.2372, 0.1345], ["Sb", "4c", 0, 0.5, 0], ["Sb", "4e", 0, 0, 0.266]], "relaxed_in": "r²SCAN", "starting_structure": "a calculated one from the Open Quantum Materials Database"}, "values": {"refractive_index_at_long_wavelengths": 3.89, "electronic_permittivity": 15.1, "refractive_index_at_589_nm": 5.34, "refractive_index_at_589_nm_by_polarisation": {"across c": 5.36, "along c": 5.29}, "birefringence_at_long_wavelengths": 0.061, "birefringence_at_589_nm": 0.073, "abbe_number": null, "onset_of_direct_absorption_at_1_per_μm_eV": 2.02, "onset_above_band_gap_eV": 0.45, "onset_of_direct_absorption_at_10_per_μm_eV": 2.24, "direct_absorption_at_589_nm_per_μm": 2.8, "efficiency_of_an_ideal_solar_cell_0.5_μm_thick_by_direct_absorption_percent": 16.7}, "ground_state": {"method": "r²SCAN", "program": "dft", "energy_above_hull_meV_per_atom": 11, "magnetic_order": "none"}, "notes_on_the_results": {"notes": ["Every transition is moved up by 0.56 eV, which makes the least direct gap 1.90 eV, as in HSE06. The band gap in HSE06 is 1.56 eV, and without phonons nothing is absorbed between the two.", "The transition across r²SCAN's least direct gap, at Γ, is forbidden or nearly so: its Kane energy 2|p|²/m is under 0.01 eV. The first transition at that point whose mean Kane energy is 1 eV or more lies 1.11 eV higher.", "The polarisations' onsets lie close together: their spread, from where one reaches 1 per μm to where all do, is 0.02 eV.", "Up to 9 eV, the mean ε₂, smoothed, has peaks of 28 at 2.7 eV and 11 at 5.7 eV.", "Light of 589 nm lies above the direct gap, so the index there is the real part of a complex one, which we haven't tested and which can change fast with the wavelength. The mean index rises by 0.8705 from 656 to 486 nm, for an Abbe number of 5.0, which doesn't count, since the crystal absorbs at or near those wavelengths.", "Sunlight (AM1.5G) offers 26.8 mA/cm² above the band gap of 1.56 eV, of which a film 500 nm thick on a mirror, with no reflection at its front, absorbs 14.5 by direct transitions. With only the radiative loss of a perfect absorber with that gap, a film's efficiency would be 16.7%. With so indirect a gap a real film also absorbs with a phonon's help, as silicon does, and could be far more efficient.", "Spin–orbit coupling, which is left out, narrows the least direct gap by 0.13 eV, and may move the onsets by as much.", "The remaining notes are on the crystal's structure and ground state.", "Without spin–orbit coupling, a narrow gap in r²SCAN of a compound of Sb, Te, Hg or Tl can be too wide as well as too narrow."]}, "run_times": {"this_property": ["HSE06 single point with band energies (11 atoms, 75 k-points, bands at 5 k-points): 66 s on 16 vCPUs (AMD EPYC).", "r²SCAN single point with independent-particle optics, 2 runs (11 atoms, 75 k-points): 27 s (1 k-point for the optics, 52 empty bands) and 4.2 min (81 empty bands) on 4 vCPUs (AMD EPYC).", "Together these used 36 vCPU-minutes."]}}